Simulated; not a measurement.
{"formula": "La6PtTe2", "space_group": "P-62m", "property": "electric field gradients and quadrupole couplings", "method": {"name": "r²SCAN+rVV10", "program": "our DFT code", "known_error": "In our tests on 74 crystals, none a known magnet or with a U, 83 quadrupole couplings lay typically 10% from the measured ones, but small ones can be far off, and in four salts with nearly degenerate d orbitals Fe's Mössbauer splittings were mostly 1.6 to 3 times too large."}, "notes": ["The gradients are for atoms at rest. Vzz is the tensor's principal value of largest size. A coupling is the size of eQVzz/h, for the isotope's tabulated quadrupole moment Q (Stone, IAEA, INDC(NDS)-0833, 2021). A site's number counts its element's sites in the structure's order. The gradients are calculated with harder PAW data than usual, which can change the gradients at elements other than Pt by about a tenth.", "Spin–orbit coupling is left out, which can move the gradients at and beside Pt and Te. In our tests it moved some heavy elements' by next to nothing, and Bi's in Bi₂Se₃ by over half.", "The gradient at Pt is what is left of large parts that cancel. In our repeats of gradients over 0.3 × 10²¹ V/m² that passed our other checks, our DFT code's and VASP's sizes differed by over a quarter at 3 of 36 sites of Pd and 12 of 55 of Pt."], "caution": "Some of these results are doubtful; see the notes after them.", "structure": {"cell": {"a": 8.841, "c": 4.1}, "sites": [["La", "3f", 0.4163, 0, 0], ["La", "3g", 0.7549, 0, 0.5], ["Pt", "1a", 0, 0, 0], ["Te", "2d", "1/3", "2/3", 0.5]], "relaxed_in": "r²SCAN+rVV10", "starting_structure": "a calculated one from the Alexandria database"}, "values": {"sites": {"La1": {"Vzz_1e21_V_per_m2": 9.81, "asymmetry": 0.14, "isotope": "139La", "quadrupole_coupling_size_MHz": 48.9, "highest_NQR_line_MHz": 10.5}, "La2": {"Vzz_1e21_V_per_m2": 1.03, "asymmetry": 0.23, "isotope": "139La", "quadrupole_coupling_size_MHz": 5.14, "highest_NQR_line_MHz": 1.1}, "Te": {"Vzz_1e21_V_per_m2": -6.37, "asymmetry": 0.02}}}, "ground_state": {"method": "r²SCAN+rVV10", "program": "our DFT code", "energy_above_hull_meV_per_atom": 19, "magnetic_order": "ferromagnetic", "kind_of_order_is_decided_in_this_method": false}, "notes_on_the_results": {"notes": ["The run for the nuclei lost most of the crystal's weak moments, so its values aren't those of the magnetic state.", "By Löwdin's projections, Pt's d orbitals hold 8.87 electrons, and dxy + dx²−y² − (dxz + dyz)/2 − dz² is +0.06, with z along the axis of Vzz. These counts move charge from anions to cations, so they compare only between sites with like neighbours, and to about 0.03 electron. A positive imbalance makes Vzz more positive, but uneven p orbitals, which aren't counted, often outweigh it.", "At La1, La2 and Te, a coarser mesh of k-points may change the gradient by up to a quarter, or by 0.04 × 10²¹ V/m² where it is small.", "The remaining notes are on the crystal's structure and ground state.", "The magnetic order is undecided, since a rougher run with opposed spins, which are slight within the atomic spheres, ended near or below parallel spins and wasn't followed up. DFT often gives a metal weak moments that the real one lacks, so this one's may not be real.", "In its magnetic order, a distortion shifts atoms by up to 0.02 Å, which is averaged out in the structure that is given."]}, "run_times": {"this_property": ["Our DFT code, r²SCAN+rVV10 single point with electric field gradients (9 atoms, 1,440 k-points, spin-polarised, 800 eV cutoff): 33 min on 16 vCPUs (AMD EPYC).", "Our DFT code, r²SCAN+rVV10 single point with electric field gradients (9 atoms, 660 k-points, spin-polarised, 800 eV cutoff): 11 min on 32 vCPUs (AMD EPYC).", "Our DFT code, r²SCAN+rVV10 single point, 2 runs (9 atoms, 432 k-points, spin-polarised): 3.0 to 8.1 min each on 16 vCPUs (AMD EPYC).", "Together these used 18 vCPU-hours."]}}